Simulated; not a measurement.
{"formula": "ScHf3Zr2N6", "space_group": "C2/m", "property": "relaxed structure and formation energy", "method": {"name": "r²SCAN", "program": "dft", "known_error": "On compounds other than oxides and halides in our tests, it missed measured formation enthalpies by 0.06 eV per atom and volumes by 1.6% on average. Its competing phases and elements may have used any of our builds. Put on one zero, their energies agreed within 0.13 meV per atom in nine of ten, but about one magnetic run in fifty ended in another state."}, "notes": ["A learned potential took the relaxation's first steps, and DFT finished it. No distortion of lower symmetry was looked for, except any that an order of spins or orbitals brings, so the crystal may be unstable against one.", "The values with spin–orbit coupling rest on a further run, with no atom moved. All the others leave it out.", "The hull is built from a list of measured and predicted phases of these elements, in the same method. Most of those were relaxed by a learned potential and then loosely by DFT, which in a few left the potential's cell as it was.", "In our tests the cohesive energies of 22 transition metals missed by 0.4 eV per atom on average, and a compound carries its elements' errors in proportion.", "The states at the Fermi level are averaged over about 0.1 eV.", "A label such as Hf1 counts that element's sites, in the structure's order.", "The formation energy is relative to hcp Sc (ferromagnetic in r²SCAN, unlike the real metal; the moments lower that metal by about 40 meV per Sc atom), hcp Hf, ω-Zr (lower in r²SCAN than its usual form) and N₂ molecules.", "Our list of phases has no other structure of this formula, so none was compared."], "values": {"formation_energy_eV_per_atom": -1.985, "energy_above_hull_meV_per_atom": 31, "cohesive_energy_eV_per_atom": 7.25, "band_gap_eV": 0.0, "states_at_fermi_level_per_eV_per_atom": 0.28, "unenhanced_sommerfeld_coefficient_mJ_per_K2_per_mol_of_atoms": 0.65, "density_g_per_cm3": 10.0, "volume_Å3_per_atom": 11.72, "magnetic_order": "none", "formation_energy_with_spin_orbit_eV_per_atom": -1.983, "band_gap_with_spin_orbit_eV": 0.0, "states_at_fermi_level_with_spin_orbit_per_eV_per_atom": 0.27, "dimensions_of_bonding": 3, "is_polar": false, "nearest_neighbours_Å": {"Hf–N": 2.2, "Sc–N": 2.26, "Zr–N": 2.31}, "neighbours": {"Sc": "6 N (2 at 2.26 and 4 at 2.28 Å), 2 Sc at 3.21 Å, 6 Hf at 3.22 Å and 4 Zr at 3.23 Å [ScN₆ octahedron]", "Hf1 and Hf2": "6 N at 2.20 to 2.28 Å, 6 Hf at 3.20 to 3.21 Å, 2 Sc at 3.22 Å and 4 Zr at 3.20 to 3.23 Å [HfN₆ octahedron]", "Zr": "6 N (5 at 2.31 and 1 at 2.32 Å), 4 Zr (2 at 3.16 and 2 at 3.21 Å), 6 Hf at 3.20 to 3.23 Å and 2 Sc at 3.23 Å [ZrN₆ octahedron, angles 87 to 94°]", "N1": "3 Hf (1 at 2.20 and 2 at 2.24 Å) and 3 Zr at 2.31 Å", "N2": "3 Hf (2 at 2.24 and 1 at 2.28 Å), 1 Sc at 2.26 Å and 2 Zr at 2.31 Å", "N3": "3 Hf (1 at 2.25 and 2 at 2.26 Å), 2 Sc at 2.28 Å and 1 Zr at 2.32 Å"}, "lowest_mixture_of_other_formulas": [{"formula": "HfZrN2", "space_group": "P6_3/mmc", "share_of_atoms": 0.667, "formation_energy_eV_per_atom": -1.97, "structure_is_from": "Alexandria"}, {"formula": "ScHfN2", "space_group": "R-3m", "share_of_atoms": 0.333, "formation_energy_eV_per_atom": -2.111, "structure_is_from": "Alexandria"}], "energy_above_that_mixture_meV_per_atom": 31}, "structure": {"cell": {"a": 14.005, "b": 3.208, "c": 6.434, "beta": 103.42}, "sites": [["Sc", "2a", 0, 0, 0], ["Hf", "2c", 0, 0, 0.5], ["Hf", "4i", 0.3331, 0, 0.1661], ["Zr", "4i", 0.3313, 0, 0.6645], ["N", "4i", 0.1617, 0, 0.5893], ["N", "4i", 0.1659, 0, 0.0758], ["N", "4i", 0.4985, 0, 0.2519]], "relaxed_in": "r²SCAN", "before_relaxation": {"source": "a calculated one from the Alexandria database", "space_group": "C2/m", "cell": {"a": 14.052, "b": 3.215, "c": 6.48, "beta": 103.36}, "sites": [["Sc", "2a", 0, 0, 0], ["Hf", "2c", 0, 0, 0.5], ["Hf", "4i", 0.3341, 0, 0.1663], ["Zr", "4i", 0.3326, 0, 0.6655], ["N", "4i", 0.1625, 0, 0.5912], ["N", "4i", 0.1671, 0, 0.0749], ["N", "4i", 0.4979, 0, 0.2519]]}}, "notes_on_the_results": {"notes": ["Through its 6 N, Sc shares edges with 2 Sc, 6 Hf and 4 Zr, and corners with 6 Hf. Through its 6 N, Hf1 shares edges with 2 Sc, 6 Hf and 4 Zr, and corners with 4 Sc and 2 Zr. Through its 6 N, Hf2 shares edges with 2 Sc, 6 Hf and 4 Zr, and corners with 1 Sc and 5 Zr. Through its 6 N, Zr shares edges with 2 Sc, 6 Hf and 4 Zr, and corners with 6 Hf.", "No lower state came from starting with parallel or opposed spins."]}, "run_times": {"relaxation_and_ground_state": ["The learned potential PET-MAD, first guess at the structure, which DFT may not use (12 atoms): 11 s on 4 vCPUs (Intel Xeon).", "r²SCAN single point, 3 runs (12 atoms): from 16 s (80 k-points, spin-polarised) to 16 s (288 k-points, light settings) on 4 vCPUs (AMD EPYC), summing to 48 s.", "r²SCAN single point, 9 runs: from 10 s (12 atoms, 240 k-points, spin-polarised, light settings) to 27 s (24 atoms, 120 k-points, spin-polarised, light settings) on 16 vCPUs (AMD EPYC), summing to 2.5 min.", "r²SCAN relaxation, 2 runs (12 atoms): 16 s (600 k-points, 4 steps) and 18 s (288 k-points, 6 steps) on 16 vCPUs (AMD EPYC).", "r²SCAN single point with band energies (12 atoms, 288 k-points, bands at 404 k-points): 16 s on 16 vCPUs (AMD EPYC).", "r²SCAN single point with density of states (12 atoms, 135 k-points, 1,080-point k-mesh for the density of states): 12 s on 16 vCPUs (AMD EPYC).", "r²SCAN+SOC single point with density of states (12 atoms, 135 k-points, 1,080-point k-mesh for the density of states): 44 s on 16 vCPUs (AMD EPYC).", "Together these used 71 vCPU-minutes."]}}